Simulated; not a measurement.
{"formula": "IrS2", "space_group": "Pnma", "property": "point defect", "of": {"defect": "Ir vacancy", "site": ["Ir", "4c", 0.3038, 0.25, 0.0588]}, "method": {"name": "r²SCAN supercell at one k-point, searched from several starting structures in PBEsol, corrected for its size, and set against HSE06's band edges", "program": "VASP 6.6.1, with our DFT code for the band edges and the permittivity, and pydefect 0.10.1 for the correction", "known_error": "This sort of defect wasn't checked systematically, but donors' levels deeper than 0.1 eV were 0.4 eV from measured ones on average, and anion vacancies' 0.6 eV; formation energies were 0.5 eV off for Schottky and Frenkel pairs, nearly all in halides, and a like calculation of neutral oxygen vacancies was 0.8 eV off."}, "caution": "Some of these results are doubtful; see the notes after them.", "values": {"host_band_gap_eV": 1.13, "stable_charges": [0, -1, -2, -3], "further_charges_may_be_stable": true, "transition_levels": [{"charges": "0/-1", "above_valence_band_eV": null, "below_conduction_band_eV": null}, {"charges": "-1/-2", "above_valence_band_eV": 0.87, "below_conduction_band_eV": 0.26}, {"charges": "-2/-3", "above_valence_band_eV": 1.11, "below_conduction_band_eV": 0.02}], "formation_energy_with_fermi_level_at_valence_band_top_eV": {"0": null, "-1": 1.87, "-2": 2.74, "-3": 3.85}, "formation_energy_with_fermi_level_in_mid_gap_eV": 1.3, "growth_for_these_energies": {"favours_the_defect": "most", "chemical_potentials_from_elements_at_0_K_eV": {"Ir": -1.42}, "in_equilibrium_with": ["solid Ir₃S₈ from the Materials Project"]}, "opposite_growth": {"chemical_potentials_from_elements_at_0_K_eV": {"Ir": -0.37}, "in_equilibrium_with": ["solid Ir₂S₃ from the Materials Project"], "adds_to_formation_energy_eV": 1.05}, "unpaired_electrons": {"-1": 2, "-2": 1, "-3": 0}, "capture_of_a_carrier": {"charge_before": -2, "captures": "hole", "zero_phonon_line_eV": 0.87, "relaxation_energy_eV": 0.05, "mean_phonon_energy_meV": null, "huang_rhys_factor": null, "classical_barrier_to_nonradiative_capture_eV": null, "emission_peak_if_radiative_eV": 0.82, "emission_width_at_300_K_eV": 0.12}}, "structure": {"cell": {"a": 19.949, "b": 3.58, "c": 5.655}, "sites": [["Ir", "4c", 0.0773, 0.25, 0.0733], ["Ir", "4c", 0.3038, 0.25, 0.0588], ["S", "4c", 0.1237, 0.25, 0.4531], ["S", "4c", 0.2633, 0.25, 0.6792], ["S", "4c", 0.3591, 0.25, 0.4366], ["S", "4c", 0.4914, 0.25, 0.723]], "relaxed_in": "r²SCAN", "starting_structure": "a measured one from the Crystallography Open Database"}, "ground_state": {"method": "r²SCAN", "program": "our DFT code", "energy_above_hull_meV_per_atom": 0, "magnetic_order": "none"}, "notes_on_the_results": {"notes": ["Charges from +3 to −3 were calculated, in a supercell of 96 atoms whose images lie 9.1 Å apart. There, at one mean-value k-point, away from Γ, VASP relaxed 20 defect structures with PBEsol, and then, with r²SCAN, the best at each charge that the defect held. A relaxation stops, often at its first step in the second functional, once it is predicted to gain under 4 meV more in the first or 8 meV in the second, and that gain is counted. One that runs out of steps may have up to 50 meV left. The size correction (after Kumagai and Oba) uses a static permittivity of 14.5 to 18.8 by axis. Of two sites it is on the one that is lowest at a charge of +1, by 0.27 eV in PBEsol. Its other charges were started only there, and on another site its levels may differ.", "Aligned by the mean electrostatic potential, HSE06's valence-band top lies 0.39 eV below r²SCAN's, and its conduction-band bottom 0.10 eV above r²SCAN's, whose gap is 0.64 eV with the supercell's settings. These values leave out spin–orbit coupling, which hardly changes the ground state's gap. Unless it is said below, a deep level stays put while those edges move, so its depth changes by that edge's shift.", "The level (0/−1) isn't given: a further hole may well be held like the one before it, but this method can't show how deeply. It isn't known whether the defect can turn positive.", "At a charge of −1, with two unpaired electrons and 53% of the atoms' spin on two S and one Ir, its 6 nearest S (at first 2.29 to 2.40 Å away) move by under 0.05 Å on average. At a charge of −2, with one unpaired electron and 59% of the atoms' spin on two S and one Ir, its 6 nearest S (at first 2.29 to 2.40 Å away) move by under 0.05 Å on average. At a charge of −3, its 6 nearest S (at first 2.29 to 2.40 Å away) move about 0.05 Å inwards.", "At a charge of −2 the defect can capture a hole from the valence-band top, which frees 0.87 eV. The atoms then move, by 1.0 amu^½ Å in mass-weighted distance, and give 0.05 eV to phonons, so the emission peaks at 0.82 eV. They relax too little within the cell for the phonons' energy to be told from noise, but by a classical estimate the band is 0.12 eV wide at half its height at 300 K. As it came, that energy is 32 meV, for a Huang–Rhys factor of 1.7, which is only for information. The two states' parabolas cross 3.2 eV up, which is the classical barrier to capture without light. Any error in HSE06's gap passes into these energies. With so little relaxation the barrier can't be told from noise either. In our tests in GaN, this method's emission peaks were 0.15 to 0.9 eV too low.", "That near the conduction-band bottom, and at so high a charge, (−1/−2) and (−2/−3) may not lie in the gap at all, given the error of the correction for the cell's size.", "These further numbers aren't settled. A state at a charge of 0 isn't counted, since some of the charge is in a band. If it is counted, then by r²SCAN's own states, at +1, 0, −1, −2 and −3, (0/−1) lies 0.03 eV inside the valence band. A carrier in a wide orbital is counted from its band edge there, and moves with it from r²SCAN to HSE06. The energy of so spread a hole depends on the cell. At its one k-point, the perfect crystal's highest filled level lies 0.18 eV below the valence-band top.", "Two or more of the vacancy's holes can bond the anions around it in many ways, and the search began from few of those. In our tests on cations' vacancies a wider one lowered some states by over 1 eV, and changed the stable charges of 25 of 38, mostly by adding a positive one low in the gap. So at the charges that hold that many holes the energy may be too high, and a stable charge or a level may be missing or wrong. The charge +1 would be stable if its energy weren't taken to move with the valence-band top from r²SCAN to HSE06. In our runs HSE06 gave about two thirds of such defects a positive charge, so any level near that band may be wrong, and +1 may be stable.", "These numbers aren't settled, and are only for information. With the Fermi level at the valence-band top, the formation energy came out at 1.81 eV or less at a charge of 0. A bound isn't a run's energy, but that of the next charge with a weakly bound carrier added.", "With the Fermi level at the valence-band top, the formation energy is 2.88 eV at a charge of +1. By these runs that charge is never stable, and in a larger cell the defect may not keep it.", "The level (−2/−3) lies inside r²SCAN's own conduction band, and would leave the gap if it moved with that edge to HSE06's. The charge −2 is stable by only 0.12 eV, which is within this method's error, so it may not be stable at all. Each charge's spin was chosen at a k-point that splits degenerate levels, and in PBEsol unless another came close there, so a higher one may be the true one.", "The remaining notes are on the crystal's structure and ground state.", "Only estimates put some other structures of this formula higher, so one may still be lower. They rest partly on stored DFT results in our DFT code's r²SCAN, and partly on a structure that a learned potential relaxed, and DFT didn't.", "At its size, the gap in r²SCAN is typically 20 to 40% too narrow, by our tests, and can be under half the real one."]}, "run_times": {"this_property": ["Our DFT code, r²SCAN single point (24 atoms, 24 k-points): 14 s on 4 vCPUs (AMD EPYC).", "Our DFT code, HSE06 single point with band energies (24 atoms, 42 k-points, bands at 4 k-points): 3.2 min on 32 vCPUs (AMD EPYC).", "Our DFT code, r²SCAN single point with band energies (24 atoms, 80 k-points, bands at 4 k-points): 9 s on 16 vCPUs (AMD EPYC).", "Our DFT code, r²SCAN DFPT Γ-point phonons, permittivity and Born charges with their ground state (24 atoms, 96 k-points, further k-points of its own for the field's response): 4.4 min on 16 vCPUs (AMD EPYC).", "pydefect, finite-size charge corrections, 24 runs: 2 to 4 s each on 4 vCPUs, summing to 71 s.", "Its runs, timed or not, include those on the perfect crystal, and any on an element, but not those behind its hull of competing phases."]}}